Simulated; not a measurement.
{"molecule": "Ge(OH)3", "what": "The cross section and rate for the ionisation of trihydroxogermanium by electrons, with its polarisability, in the gas", "formula": "H3GeO3", "ligands": {"OH": "hydroxo"}, "about": "Each species is calculated as one molecule in vacuum, in its lowest form found. Molecules are chosen to fill series, and some have never been made.", "series": ["The ions of M(OH)3, in the gas", "The ions of Ge(OH)2X, in the gas", "The ions of GeX3, in the gas", "The ions of GeH₃₋ₙ(OH)ₙ, in the gas", "The ions of GeMe₃₋ₙ(OH)ₙ, in the gas", "The ions of GeF₃₋ₙ(OH)ₙ, in the gas", "The ions of GeCl₃₋ₙ(OH)ₙ, in the gas", "The ions of Ge(OH)ₙ, in the gas"], "method": {"structure": "The lowest form found of the neutral, a doublet, from starts that the learned potential OrbMol-v2 proposed. It was relaxed in ωB97X-D3(BJ), in PySCF.", "cross_section": "The binary-encounter-Bethe (BEB) model of Kim and Rudd (Phys. Rev. A 50, 3954), a formula with no fitted constant, on the binding and kinetic energies of Hartree–Fock orbitals from PySCF 2.15.1. Those are in def2-TZVP. The level with the largest share (96%) of the orbital that ωB97X-D3(BJ)'s ion lacks is moved to ωB97M-V's vertical ionisation energy, as is any that lies above that, and the others keep Hartree–Fock's energies, which are often too deep. The rates depend strongly on those levels, so they're rougher than the peak. It's the total over all the ions that a collision gives, but leaves out excitation followed by autoionisation. Orbitals of like energies are listed together. Atoms beyond Ne have that basis uncontracted, and SBKJC core potentials, after Huo and Kim (Chem. Phys. Lett. 319, 576). Ionisation from those cores is left out.", "on_G₀W₀'s_levels": "The same sum, on ωB97X-D3(BJ)'s orbitals in that basis, with their binding energies from PySCF's G₀W₀ (density-fitted, by analytic continuation), and with no level moved. Each estimates a band of the photoelectron spectrum, without spin–orbit coupling, though beyond about 20 eV a real band often breaks up into satellites. Levels that DFT puts deeper than 40 eV only keep DFT's energies, and are marked so. A level's make-up is Löwdin's, in the free atoms' orbitals. Each spin has levels of its own, which only roughly stand for the ion's multiplets.", "dipole_and_polarisability": "ωB97M-V without its VV10 term, in PySCF, with all electrons in x2c-TZVPPall and diffuse functions. The polarisability is the electronic part alone, from the dipole in small static fields."}, "checks_against_measurements": ["On 13 measured peak cross sections of main-group molecules (etchants, CO2 and halides of Si, Ga, Ge and Sn), BEB on Hartree–Fock's levels is off by a mean of 1.54 Å² (20.6%), and it misses the limits that were set beforehand (20% in values, 50% in their differences, and 85% of those with the right sign). Its mean signed error is -9.8%, and its largest is 3.71 Å². Its differences between related molecules are 38% off, and 10 of the 11 that are clearly not zero have the right sign. On those 13, BEB on G₀W₀'s levels is off by 22.7%, and misses the limits too. On 7 more (alcohols, oxides of nitrogen and C2H2), which are too few to judge, the two are off by 12.5% and 20.6%, or 16.1% and 19.5% with a rough value for SiMe4.", "The rates, and the cross sections away from the peak, aren't checked.", "On 240 measured photoelectron bands up to 20 eV, of 50 small closed-shell molecules with no metal (matched in order), G₀W₀ is off by a mean of 0.24 eV (1.6%) and at most 1.0 eV, which passes the limit of 3% that was set beforehand. On 58 measured first bands of closed shells, many with heavy atoms, G₀W₀ is off by a mean of 0.15 eV (1.3%) and at most 0.5 eV, which passes the limit of 3% that was set beforehand. Radicals' aren't checked.", "On 16 measured polarisabilities (of hydrides, halides, three metallocenes and OsO4), ωB97M-V is off by a mean of 0.31 Å³ (3.6%), which passes the limit of 6% that was set beforehand, as do its trends. It had no case like this one, so this counts as unchecked."], "vertical_ionisation_energy_eV": {"ωB97M-V": 8.93, "PBE0-D3(BJ)": 8.91, "r²SCAN-D4": 8.84, "B2GP-PLYP-D3(BJ)": 8.85, "CCSD(T)": 8.86}, "Hartree–Fock_orbitals_[binding_eV,kinetic_eV,electrons]": [[10.1, 36.0, 1, "moved to the ionisation energy"], [13.5, 58.5, 2], [14.0, 59.0, 4], [14.5, 52.3, 1], [15.1, 57.4, 3], [15.4, 56.9, 1], [16.3, 51.3, 1], [18.5, 50.0, 4], [20.3, 39.9, 1], [21.1, 38.0, 1], [35.8, 73.0, 4], [36.6, 67.7, 2], [559.6, 794.5, 6]], "BEB_cross_section_Å²": {"10 eV": 0.0863, "12 eV": 0.251, "15 eV": 0.615, "20 eV": 2.05, "30 eV": 4.59, "50 eV": 6.98, "70 eV": 7.78, "100 eV": 7.92, "200 eV": 6.7, "500 eV": 4.14, "1000 eV": 2.56}, "its_peak": {"eV": 90, "Å²": 7.94}, "BEB_rate_coefficient_for_Maxwellian_electrons_m³_per_s": {"kT = 2 eV": {"value": 1.4e-16, "with_the_methods'_highest_and_lowest_ionisation_energies": [1.4e-16, 1.5e-16]}, "kT = 3 eV": {"value": 1.1e-15, "with_the_methods'_highest_and_lowest_ionisation_energies": [1.1e-15, 1.1e-15]}, "kT = 5 eV": {"value": 7.7e-15, "with_the_methods'_highest_and_lowest_ionisation_energies": [7.7e-15, 7.8e-15]}, "kT = 10 eV": {"value": 4.5e-14, "with_the_methods'_highest_and_lowest_ionisation_energies": [4.5e-14, 4.6e-14]}}, "on_G₀W₀'s_levels": {"G₀W₀_levels_[binding_eV,kinetic_eV,electrons,make-up]": [[9.1, 41.4, 1, "42% O 2p, 28% Ge 4s"], [11.9, 60.7, 2, "98% O 2p"], [12.2, 62.1, 2, "99% O 2p"], [13.0, 56.2, 3, "89% O 2p"], [13.4, 57.8, 3, "89% O 2p"], [14.1, 56.3, 1, "74% O 2p"], [14.6, 51.4, 1, "67% O 2p"], [17.2, 51.3, 4, "72% O 2p"], [19.2, 38.7, 2, "62% O 2p, 26% Ge 4s"], [30.8, 73.7, 4, "74% O 2s"], [31.5, 67.1, 2, "70% O 2s"], [523.1, 793.9, 6, "100% O 1s", "DFT's"]], "BEB_cross_section_Å²": {"10 eV": 0.0639, "12 eV": 0.212, "15 eV": 1.02, "20 eV": 2.84, "30 eV": 5.65, "50 eV": 8.28, "70 eV": 9.08, "100 eV": 9.13, "200 eV": 7.63, "500 eV": 4.66, "1000 eV": 2.87}, "its_peak": {"eV": 86, "Å²": 9.2}, "BEB_rate_coefficient_for_Maxwellian_electrons_m³_per_s": {"kT = 2 eV": 1.7e-16, "kT = 3 eV": 1.5e-15, "kT = 5 eV": 1e-14, "kT = 10 eV": 5.7e-14}, "agreement": "Its first level, at 9.09 eV, is 2% above ωB97M-V's vertical ionisation energy. Its peak is 16% above that on Hartree–Fock's levels, and its rate at kT = 3 eV is 31% above theirs."}, "in_ωB97M-V": {"dipole_moment_D": 1.35, "mean_polarisability_Å³": 6.88}, "atoms_in_ωB97X-D3(BJ)_Å": "Ge 0.000 0.000 0.000; O 0.522 -0.901 1.443; H 0.005 -0.686 2.226; O 1.383 0.026 -1.120; H 1.831 -0.824 -1.181; O -0.282 1.679 0.520; H -0.275 2.305 -0.211", "run_times": ["ωB97X-D3(BJ) relaxations of a neutral species, with its vibrations, and its single points in four functionals and with spin–orbit coupling, and its ions at that structure, its Hartree–Fock orbitals and its dipole in small fields, in PySCF (7 atoms): 357 s on 4 vCPUs (AMD EPYC).", "ωB97X-D3(BJ) single points of a neutral and its cation, with the neutral's Hartree–Fock orbitals and G0W0 levels, in PySCF (7 atoms): 59 s on 4 vCPUs (Intel Xeon)."]}